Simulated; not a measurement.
{"formula": "AlF3", "space_group": "Pm-3m", "property": "orbital make-up of the electronic states", "method": {"name": "r²SCAN, with Löwdin's projections of the states", "program": "our DFT code", "known_error": "In our tests on 61 crystals, our DFT code and VASP agreed within 0.05 eV on a centre and 1 point on a share nine times in ten, but another choice of orbitals often changes a share by 10 to 60% of itself, and typically moves a centre by 0.1 eV, or by 0.3 for an early metal's d and 0.7 for a metal's p."}, "notes": ["Our DFT code projects the states on free atoms' orbitals, made orthogonal by Löwdin's method, and our own script averages over energy, so counts and shares are approximate.", "A shell's centre is the mean energy of the middle 80% of its filled states, over all its element's atoms, and its marks are the means around their 10% and 90% points. Its count includes its share of the bonds, so a formally empty shell has one too.", "What a shell has below the lowest energy that is counted, as in the 2s bands of N, O and F, is left out, so its count can be short.", "Energies are from the valence-band top, and states are counted down to −12 eV. A shell may have gaps between its marks, so its centre is a mean and needn't be a level. Weight in a distant band can pull a mark far out, and the centre too.", "The shares of the highest filled and the lowest empty state are means over any states that are degenerate with them. Those within 0.3 eV can differ, since a flatter band nearby can outweigh that state.", "The remaining notes are on the crystal's structure and ground state.", "A real form can lie above another if it is made at high pressure or temperature. DFT can also misrank two forms, as r²SCAN puts rutile above anatase, and hcp Co above bcc.", "The gap of a halide in r²SCAN is typically 25 to 35% too narrow, by our tests."], "caution": "Some of these results are doubtful; see the notes after them.", "values": {"filled_shells": {"Al 3p": {"electrons_per_atom": 0.5, "centre_eV": -3.73, "lower_mark_eV": -5.0, "upper_mark_eV": -1.8}, "F 2p": {"electrons_per_atom": 5.7, "centre_eV": -2.11, "lower_mark_eV": -4.7, "upper_mark_eV": -0.5}}, "shares_within_0.3_eV_of_the_valence_band_top_percent": {"F 2p": 100}, "shares_within_0.3_eV_of_the_conduction_band_bottom_percent": {"Al 3p": 9, "F 2p": 1, "the rest": 90}, "shares_of_the_highest_filled_state_percent": {"F 2p": 100}, "shares_of_the_lowest_empty_state_percent": {"the rest": 100}}, "structure": {"cell": {"a": 3.596}, "sites": [["Al", "1a", 0, 0, 0], ["F", "3d", 0.5, 0, 0]], "relaxed_in": "r²SCAN", "starting_structure": "a calculated one from the Materials Project"}, "ground_state": {"method": "r²SCAN", "program": "our DFT code", "energy_above_hull_meV_per_atom": 10, "magnetic_order": "none"}, "notes_on_the_results": {"notes": ["The rest of the states lies in shells that aren't named, such as most elements' outer s, or in no orbital, as between the atoms. At the conduction-band bottom it is so large that the named shells are a poor description.", "The remaining notes are on the crystal's structure and ground state.", "The crystal lies 10 meV per atom above another structure of this formula, a measured one (COD 1000467) in space group R-3c."]}, "run_times": {"this_property": ["Our DFT code, r²SCAN single point with density of states (4 atoms, 7×7×7 k-mesh, 16×16×16 k-mesh for the density of states): 2 s on 4 vCPUs (AMD EPYC)."]}}